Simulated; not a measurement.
{"formula": "Sc2MgN", "space_group": "Cmcm", "property": "magnetic ground state among collinear orders", "method": {"name": "r²SCAN", "program": "dft", "known_error": "On metals with no moment on V to Ni or in an f shell in our tests, it told rightly whether a magnet has a net moment or is an antiferromagnet in 4 of 7, gave moments to 7 of 18 that have no magnetic order, and made weak magnets' moments several times too large. Its competing phases and elements may have used one too. Put on one zero, their energies agreed within 0.13 meV per atom in nine of ten, but about one magnetic run in fifty ended in another state."}, "notes": ["The moments are spins alone, and a site's is that within a sphere whose radius is about 0.4 of its atom's shortest bond.", "A label such as Sc1 counts that element's sites, in the structure's order.", "The polarisation is averaged over about 0.1 eV."], "caution": "Some of these results are doubtful; see the notes after them.", "structure": {"cell": {"a": 3.203, "b": 18.86, "c": 4.596}, "sites": [["Sc", "4c", 0, 0.125, 0.25], ["Sc", "4c", 0, 0.2862, 0.25], ["Mg", "4c", 0, 0.4569, 0.25], ["N", "4c", 0, 0.7051, 0.25]], "relaxed_in": "r²SCAN", "starting_structure": "a calculated one from the Alexandria database"}, "values": {"magnetic_order": "ferromagnetic", "kind_of_order_is_decided_in_this_method": false, "net_moment_μB_per_formula_unit": 0.48, "magnetisation_T": 0.081, "site_moments_μB": {"Sc1": 0.09, "Sc2": 0.1}, "spin_polarisation_at_fermi_level_percent": 16, "list_of_orders": [{"order": "parallel spins", "energy_meV_per_magnetic_atom": 0}, {"order": "no moments", "energy_meV_per_magnetic_atom": 1.2}]}, "ground_state": {"method": "r²SCAN", "program": "dft", "energy_above_hull_meV_per_atom": 59}, "notes_on_the_results": {"notes": ["By their coarse meshes of k-points, the list's energies can be several meV off.", "The magnetic order is undecided, since the lowest states are too close to rank with confidence. One of them has no moments, and the values are for another. The pairs that N bridges at over 140° are Sc–N–Sc at 4.42 Å (180°) and 4.60 Å (172°). DFT often gives a metal weak moments that the real one lacks, so this one's may not be real.", "No state is clearly lower than this one, of those found from eight collinear starts. The list's distances and energies, per Sc, are from rougher runs with fewer k-points, on the structure relaxed from parallel spins. With the two compared states relaxed and with the full k-points, the best other state lies 2.4 meV per Sc higher. One rougher run, whose opposed spins are slight within the atomic spheres, ended 0.7 meV per Sc below parallel spins, and isn't counted among the other states."]}}